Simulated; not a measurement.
{"formula": "Sr5InSi2", "space_group": "I4/mcm", "property": "electric field gradients and quadrupole couplings", "method": {"name": "r²SCAN", "program": "dft", "known_error": "In our tests on 74 crystals, none a known magnet or with a U, 83 quadrupole couplings lay typically 10% from the measured ones, but small ones can be far off, and in four salts with nearly degenerate d orbitals Fe's Mössbauer splittings were mostly 1.6 to 3 times too large."}, "notes": ["The gradients are for atoms at rest. Vzz is the tensor's principal value of largest size. A coupling is the size of eQVzz/h, for the isotope's tabulated quadrupole moment Q (Stone, IAEA, INDC(NDS)-0833, 2021). A site's number counts its element's sites in the structure's order.", "Spin–orbit coupling is left out, which can move the gradients at and beside In. In our tests it moved some heavy elements' by next to nothing, and Bi's in Bi₂Se₃ by over half.", "The gradients are those of the magnetic state, whose order, uneven filling of the orbitals or slight distortion can give a site a gradient or an asymmetry that the structure's symmetry forbids. Where it makes a site's atoms differ, the largest is given. An NQR line leaves out the hyperfine field of that order, which would split it."], "caution": "Some of these results are doubtful; see the notes after them.", "structure": {"cell": {"a": 8.251, "c": 16.394}, "sites": [["Sr", "4c", 0, 0, 0], ["Sr", "16l", 0.1771, 0.6771, 0.1347], ["In", "4a", 0, 0, 0.25], ["Si", "8h", 0.3939, 0.8939, 0]], "relaxed_in": "r²SCAN", "starting_structure": "a calculated one from the Alexandria database"}, "values": {"sites": {"Sr1": {"Vzz_1e21_V_per_m2": 7.12, "asymmetry": 0.0, "isotope": "87Sr", "quadrupole_coupling_size_MHz": 52.5, "highest_NQR_line_MHz": 8.75}, "Sr2": {"Vzz_1e21_V_per_m2": 3.2, "asymmetry": 0.65, "isotope": "87Sr", "quadrupole_coupling_size_MHz": 23.6, "highest_NQR_line_MHz": 3.79}, "In": {"Vzz_1e21_V_per_m2": -12.2, "asymmetry": 0.0, "Vzz_axis": "along c", "isotope": "115In", "quadrupole_coupling_size_MHz": 229, "highest_NQR_line_MHz": 38.1}, "Si": {"Vzz_1e21_V_per_m2": 2.75, "asymmetry": 0.57}}}, "ground_state": {"method": "r²SCAN", "program": "dft", "energy_above_hull_meV_per_atom": 0, "magnetic_order": "antiferromagnetic", "kind_of_order_is_decided_in_this_method": false}, "notes_on_the_results": {"notes": ["By Löwdin's projections, In's p orbital along the axis of Vzz holds 0.97 electrons, and the two across it 0.82 each on average. These counts move charge from anions to cations, so they compare only between sites with like neighbours, and to about 0.03 electron. In our tests an imbalance of under 0.2 electron followed the gradient poorly.", "At Sr1, Sr2 and Si, a coarser mesh of k-points may change the gradient by up to a quarter, or by 0.04 × 10²¹ V/m² where it is small.", "The remaining notes are on the crystal's structure and ground state.", "The magnetic order is undecided, since the lowest states are too close to rank with confidence. DFT often gives a metal weak moments that the real one lacks, so this one's may not be real."]}, "run_times": {"this_property": ["r²SCAN single point with electric field gradients, 2 runs (32 atoms, spin-polarised): 67 s (75 k-points) and 73 s (100 k-points) on 16 vCPUs (AMD EPYC).", "r²SCAN single point (32 atoms, 100 k-points, spin-polarised): 95 s on 16 vCPUs (AMD EPYC).", "Together these used 63 vCPU-minutes."]}}